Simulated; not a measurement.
{"formula": "Rb2TlScF6", "space_group": "R-3", "property": "effective masses", "method": {"name": "r²SCAN without spin–orbit coupling or phonons, as the bare bands' conductivity masses, averaged over each edge's carriers at 300 K", "program": "The DFT code and BoltzTraP2 26.3.1", "known_error": "Without spin–orbit coupling, masses in compounds of Tl, Pb, Bi, Po or At can be far off, and in our tests on two lead chalcogenides were about four times the measured ones or more."}, "notes": ["A carrier's mass is the harmonic mean over directions.", "The distance to the next band is the least at one k-point, among the states within 0.1 eV of the edge.", "Spin–orbit coupling on its heavy atoms can change the masses markedly.", "Coordinates of k are in the reciprocal axes of the conventional cell.", "The remaining notes are on the crystal's structure and ground state.", "The gap of a halide in r²SCAN is typically 25 to 35% too narrow, by our tests.", "With spin–orbit coupling a gap in r²SCAN is usually too narrow, so it needn't be nearer the real one than the gap without."], "structure": {"cell": {"a": 6.615, "c": 15.276}, "sites": [["Rb", "6c", 0, 0, 0.257], ["Tl", "3a", 0, 0, 0], ["Sc", "3b", 0, 0, 0.5], ["F", "18f", 0.0558, 0.2723, 0.5766]], "relaxed_in": "r²SCAN", "starting_structure": "a calculated one from the Alexandria database"}, "values": {"electron_mass_mₑ": 1.9, "electron_masses_by_direction_mₑ": {"in the ab plane": 1.5, "along c": 3.6}, "electron_density_of_states_mass_mₑ": 2.6, "effective_density_of_conduction_states_at_300_K_per_cm3": 1.1e+20, "conduction_bottom_at": "zone-boundary point k = (0, 0, 1.5)", "distance_to_the_next_conduction_band_eV": 0.67, "hole_mass_mₑ": 1.9, "hole_masses_by_direction_mₑ": {"in the ab plane": 1.8, "along c": 2.1}, "hole_density_of_states_mass_mₑ": 4.1, "effective_density_of_valence_states_at_300_K_per_cm3": 2e+20, "valence_top_at": "zone-boundary point k = (0.5, 0, 0.5)", "distance_to_the_next_valence_band_eV": 1.64}, "ground_state": {"method": "r²SCAN", "program": "dft", "energy_above_hull_meV_per_atom": 17, "magnetic_order": "none"}, "notes_on_the_results": {"notes": ["The valence band comes within 0.02 eV of its top at the zone-boundary point k = (0, 0, 1.5) too."]}, "run_times": {"this_property": ["r²SCAN single point with band energies, 2 runs (10 atoms, 4×4×4 k-mesh): 5 s (bands at 1 k-point) and 9 s (bands at 60 k-points) on 4 vCPUs (Intel Xeon).", "r²SCAN single point with band energies, 4 runs (10 atoms, 4×4×4 k-mesh): from 6 s (bands at 140 k-points) to 10 s (bands at 287 k-points) on 16 vCPUs, summing to 34 s.", "BoltzTraP2, band interpolation and Boltzmann transport (10 atoms, 2 bands, 451 irreducible k-points): 6 s on 4 vCPUs (Intel Xeon).", "Together these used 10 vCPU-minutes."]}}